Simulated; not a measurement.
{"formula": "Tl3Mg2MnCl9", "space_group": "P-3m1", "property": "refractive index and optical absorption", "method": {"name": "r²SCAN+U+rVV10 by independent particles, moved to HSE06's gap, without excitons, local fields, phonons or spin–orbit coupling", "program": "dft", "known_error": "We have no test on magnets, and in our tests on 54 other crystals with direct gaps over 1.2 eV, it missed the refractive index measured below the gap by 3% on average."}, "notes": ["In a magnet one shift for all transitions is crude, and those within an ion's own shell, which colour many such crystals, are missing. If p, d or f levels of Tl form a band edge, spin–orbit coupling mixes them, which can brighten a weak or forbidden transition, though not one that parity forbids.", "Spin–orbit coupling, which is left out, narrows the band gap by an estimated 0.33 eV, and may move the onsets by as much.", "The onsets share the error of HSE06's gap. In our tests on 44 magnetic insulators of 3d metals, HSE06 missed the measured gap, mostly an edge of absorption, by 0.7 eV on average, and was usually too wide.", "The remaining notes are on the crystal's structure and ground state.", "In our tests on five chlorides and bromides, the gap in r²SCAN with a U was up to 1.5 eV too narrow.", "With spin–orbit coupling a gap in r²SCAN+U+rVV10 is usually too narrow, so it needn't be nearer the real one than the gap without.", "r²SCAN+U+rVV10 can choose the wrong magnetic order, or give one to a crystal that really has none."], "caution": "The crystal's structure or ground state is in some doubt; see the notes after the results.", "values": {"refractive_index_at_long_wavelengths": 1.92, "electronic_permittivity": 3.69, "refractive_index_at_589_nm": 1.96, "birefringence_at_long_wavelengths": 0.0, "birefringence_at_589_nm": 0.0, "abbe_number": 31, "onset_of_direct_absorption_at_1_per_μm_eV": 5.48, "onset_above_band_gap_eV": 0.55, "onset_of_direct_absorption_at_10_per_μm_eV": 5.92, "direct_absorption_at_589_nm_per_μm": 0, "efficiency_of_an_ideal_solar_cell_0.5_μm_thick_by_direct_absorption_percent": 0.0}, "structure": {"cell": {"a": 7.014, "c": 8.591}, "sites": [["Tl", "1a", 0, 0, 0], ["Tl", "2d", "1/3", "2/3", 0.3347], ["Mg", "2d", "1/3", "2/3", 0.8356], ["Mn", "1b", 0, 0, 0.5], ["Cl", "3e", 0.5, 0, 0], ["Cl", "6i", 0.1679, 0.8321, 0.6684]], "relaxed_in": "r²SCAN+U+rVV10 (U = 1.7 eV on Mn)", "starting_structure": "a calculated one from the Alexandria database"}, "ground_state": {"method": "r²SCAN+U+rVV10", "program": "dft", "energy_above_hull_meV_per_atom": 16, "magnetic_order": "antiferromagnetic"}, "notes_on_the_results": {"notes": ["Every transition is moved up by 0.75 eV, which makes the least direct gap 4.99 eV, as in HSE06. The band gap in HSE06 is 4.94 eV, and without phonons nothing is absorbed between the two.", "The transition across r²SCAN+U+rVV10's least direct gap is forbidden or nearly so: its Kane energy 2|p|²/m is under 0.01 eV. The first transition at that point whose mean Kane energy is 1 eV or more lies 0.50 eV higher.", "Direct absorption that is under 1 per μm, but can still matter in a thick piece, begins at the least direct gap of 4.99 eV.", "The polarisations' onsets lie close together: their spread, from where one reaches 1 per μm to where all do, is 0.01 eV.", "Up to 12 eV, the mean ε₂, smoothed by 0.1 eV, has peaks of 7.1 at 7.0 eV and 5.5 at 11.0 eV.", "The remaining notes are on the crystal's structure and ground state.", "The spins lie 7.0 Å or more apart and hardly couple, so they would be paramagnetic at all but the lowest temperatures.", "The ground state's band edges weren't searched for again with spin–orbit coupling, so its gap with that may be too wide."]}, "run_times": {"this_property": ["HSE06 single point with band energies (30 atoms, 12 k-points, bands at 6 k-points, spin-polarised): 96 s on 32 vCPUs (Intel Xeon).", "r²SCAN+U+rVV10 single point with independent-particle optics (30 atoms, 72 k-points, 281 bands, k·p interpolation between the k-points, spin-polarised): 2.9 min on 16 vCPUs (AMD EPYC).", "r²SCAN+U+rVV10 single point with independent-particle optics (30 atoms, 72 k-points, 1 k-point for the optics, 77 empty bands, spin-polarised): 63 s on 16 vCPUs (AMD EPYC).", "Together these used 1.9 vCPU-hours."]}}